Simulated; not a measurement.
{"reaction": "Zr(NEtMe)4 → Zr(NHMe)(NEtMe)3 + C2H4", "what": "Loss of an alkene from NEtMe in tetrakis(ethylmethylamido)zirconium (TEMAZ), in the gas", "ligands": {"NEtMe": "ethylmethylamido", "NHMe": "methylamido"}, "about": "Each species is calculated as one uncharged molecule in vacuum, in its lowest form found, whatever its form in a real solid, liquid or vapour. Molecules are chosen to fill series, and some have never been made.", "series": ["Loss of an alkene from NEtMe in M(NEtMe)4, in the gas", "Loss of an alkene from X in ZrX4, in the gas", "Loss of an alkene from NEtMe in Zr(NEtMe)Z3, in the gas"], "method": {"program": "The DFT code, in Gaussian basis sets, with all electrons and scalar relativity (X2C).", "structures": "Shapes, conformers and spins were searched with the learned potential OrbMol-v2. The lowest few of each spin were then relaxed in PBE0-D3(BJ), which also gave the harmonic vibrations. That used x2c-TZVPPall on C and H, and the energies' basis on other atoms.", "energies": "Single points on those structures, each with a search for lower electronic states, in x2c-TZVPPall (quadruple zeta from K on) with added diffuse functions, and with no counterpoise correction. Open shells are unrestricted, and so is a singlet where that lowers it. Each species has the spin that is lowest in ωB97M-V, which is the main method. ωB97M(2) is a double hybrid.", "thermal_terms": "An ideal gas at 1 bar, of rigid rotors with PBE0-D3(BJ)'s unscaled harmonic vibrations. The entropy of modes under about 100 cm⁻¹ is damped by Grimme's formula. Only one conformer counts, so entropies and free energies of floppy molecules are rough. All the methods share these terms, and the spin–orbit shift.", "charges_and_bond_orders": "Intrinsic charges and spin populations come from the DFT code's own form of intrinsic atomic orbitals, and bond orders are Wiberg–Mayer indices in similar orbitals.", "spin_orbit_coupling": "Its shift is that of self-consistent two-component PBE0, in a triple-zeta basis with spin–orbit core potentials on heavy atoms. A light degenerate radical has its first-order lowering instead, and a free F, Cl or Br atom has its hydride's shift plus that lowering (an atom's from the DFT code's built-in PBE atom)."}, "check_against_measurements": "This kind of step is unchecked, as the check had no such case. On 16 measured enthalpies of reductive elimination (of H2, CH4, SiH4 or a halogen, mostly from groups 13 and 14), ωB97M-V is off by a mean of 11 kJ/mol (3.7%), and passes the marks that were set beforehand.", "check_of_the_search": "Of 139 random reactions that were searched again, with 2.5 times the effort and other random starts, 0 of 263 species and 2 of 32 saddles came out over 4 kJ/mol lower. The largest fall in a barrier was 41 kJ/mol (13%). The reaction enthalpies moved by a mean of 0.1 kJ/mol (0.04%). That leaves out 1 whose repeat hadn't ended.", "products_less_reactants": {"enthalpy_at_298_K_kJ_per_mol": {"ωB97M-V": 76.7, "PBE0-D3(BJ)": 92.2, "r²SCAN-D4": 81.3, "ωB97M(2)": 80.0}, "agreement": "The 4 values agree on its sign. They span 15 kJ/mol, or 20% of ωB97M-V's.", "its_parts_kJ_per_mol": {"ωB97M-V electronic energy": 87.7, "spin–orbit shift": 0.0, "PBE0-D3(BJ) zero-point energy": -13.8, "heating to 298 K": 2.8}, "PBE0-D3(BJ)_entropy_at_298_K_J_per_mol_K": 168, "ωB97M-V_Gibbs_energy_at_1_bar_kJ_per_mol": {"298 K": 27, "500 K": -9, "700 K": -45}, "D3(BJ)_dispersion's_part_of_PBE0's_value_kJ_per_mol": 15.8}, "barrier": {"path": "One step, in the reactant's spin, in which a hydrogen moves from the alkyl group's second carbon to the ligand's donor atom, whose bond to that group breaks. No other mechanism was searched, and one may be faster.", "search": "It's the lowest found in 48 tries with the learned potential OrbMol-v2, refined in PBE0-D3(BJ). Only the potential's own saddle, which lies close by, was followed downhill to both sides.", "check_against_measurements": "This kind of step is unchecked, as the check had no such case. A check on 9 measured activation energies (of β-hydride elimination from alkyls of B, Al and Ga, and of the decay of SiH4, Si2H6 and GeH4) missed its marks, as only 5 gave a saddle in PBE0. With ωB97M-V added for such saddles, 9 of the same cases give one, and ωB97M-V is off by a mean of 10 kJ/mol (6.3%), and most on Si2H6, whose saddle lies under its products. Its changes between like molecules are 83% off, and too few are clear for a verdict.", "from_the_separate_reactants_to_the_saddle_without_tunnelling": {"enthalpy_at_298_K_kJ_per_mol": {"ωB97M-V": 265.1, "PBE0-D3(BJ)": 259.2, "r²SCAN-D4": 255.4, "ωB97M(2)": 265.6}, "agreement": "The 4 values agree on its sign. They span 10 kJ/mol, or 4% of ωB97M-V's.", "its_parts_kJ_per_mol": {"ωB97M-V electronic energy": 281.1, "spin–orbit shift": 0.0, "PBE0-D3(BJ) zero-point energy": -15.2, "heating to 298 K": -0.8}, "PBE0-D3(BJ)_entropy_at_298_K_J_per_mol_K": -5, "ωB97M-V_Gibbs_energy_at_1_bar_kJ_per_mol": {"298 K": 267, "500 K": 267, "700 K": 268}, "D3(BJ)_dispersion's_part_of_PBE0's_value_kJ_per_mol": -2.3}, "saddle_in_PBE0-D3(BJ)": {"imaginary_wavenumber_cm⁻¹": 1034, "breaking": [{"bond": "C–H", "length_Å": 1.691, "order": 0.32}, {"bond": "N–C", "length_Å": 1.536, "order": 0.89}], "forming": [{"bond": "N–H", "length_Å": 1.157, "order": 0.55}], "moving_hydrogen's_intrinsic_charge_e": 0.26, "centre's_intrinsic_charge_e": 1.35, "atoms_Å": "Zr 0.000 0.000 0.000; C -2.701 -1.696 2.220; C -1.522 -0.742 2.343; N -0.332 -1.150 1.625; C 0.342 -2.294 2.180; H -3.569 -1.306 2.755; H -2.974 -1.839 1.173; H -2.464 -2.673 2.643; H -1.282 -0.580 3.405; H -1.833 0.249 1.970; H -0.277 -3.198 2.165; H 1.247 -2.503 1.610; H 0.635 -2.113 3.224; C 3.515 0.418 -0.607; C 2.889 -0.769 -1.306; N 1.488 -0.917 -1.012; C 0.901 -2.089 -1.626; H 3.412 0.332 0.477; H 4.578 0.482 -0.844; H 3.041 1.351 -0.914; H 3.035 -0.674 -2.394; H 3.421 -1.688 -1.014; H 1.383 -3.014 -1.284; H -0.173 -2.184 -1.391; H 0.955 -2.056 -2.722; C 1.195 1.705 2.918; C 1.059 2.585 1.695; N 0.564 1.877 0.543; C 0.489 2.725 -0.627; H 0.229 1.303 3.225; H 1.861 0.862 2.723; H 1.605 2.277 3.752; H 0.399 3.436 1.926; H 2.039 3.027 1.454; H -0.225 3.550 -0.499; H 0.155 2.160 -1.511; H 1.464 3.163 -0.883; C -2.300 -1.332 -3.002; C -1.650 -0.020 -2.664; N -1.872 0.042 -1.145; C -2.998 0.902 -0.794; H -1.628 -2.066 -3.448; H -2.304 -1.014 -1.342; H -3.201 -1.239 -3.609; H -2.091 0.879 -3.104; H -0.571 0.020 -2.861; H -3.247 0.800 0.263; H -2.776 1.952 -0.994; H -3.878 0.610 -1.380"}}, "rates": {"method": "Transition-state theory for this one path, with no tunnelling or recrossing. It's capped where the step or its reverse would outrun the collisions of hard spheres 5 Å across. It's the forward rate alone, in the high-pressure limit, so a small molecule at a reactor's pressure can be far slower, and a surface far faster. The rates aren't checked against measurements, and an error of 10 kJ/mol changes one 8-fold at 300 °C. The methods share their entropies, whose error can be tenfold too, and isn't in the spread.", "200 °C": {"log10_of_the_rate_per_s": {"ωB97M-V": -16.5, "PBE0-D3(BJ)": -15.9, "r²SCAN-D4": -15.4, "ωB97M(2)": -16.6}, "spread_across_methods_in_powers_of_ten": 1.1, "in_ωB97M-V": {"set_by": "the saddle", "ΔH_kJ_per_mol": 265, "log10_of_the_prefactor_of_exp(−ΔH/RT)_per_s": 12.8}}, "300 °C": {"log10_of_the_rate_per_s": {"ωB97M-V": -11.3, "PBE0-D3(BJ)": -10.8, "r²SCAN-D4": -10.4, "ωB97M(2)": -11.3}, "spread_across_methods_in_powers_of_ten": 0.9, "in_ωB97M-V": {"set_by": "the saddle", "ΔH_kJ_per_mol": 265, "log10_of_the_prefactor_of_exp(−ΔH/RT)_per_s": 12.9}}, "400 °C": {"log10_of_the_rate_per_s": {"ωB97M-V": -7.6, "PBE0-D3(BJ)": -7.2, "r²SCAN-D4": -6.9, "ωB97M(2)": -7.7}, "spread_across_methods_in_powers_of_ten": 0.8, "in_ωB97M-V": {"set_by": "the saddle", "ΔH_kJ_per_mol": 265, "log10_of_the_prefactor_of_exp(−ΔH/RT)_per_s": 12.9}}}, "species": [{"species": "Zr(NEtMe)4", "name": "tetrakis(ethylmethylamido)zirconium (TEMAZ)", "formula": "C12H32N4Zr", "spin": "singlet", "starts_relaxed": {"by the learned potential": 52, "by DFT, until clearly higher": 2}, "in_PBE0-D3(BJ)": {"bonds_to_the_centre": [{"ligand": "NEtMe", "count": 3, "distances_Å": {"Zr–N": 2.064}, "bond_order": 0.93, "relaxed_force_constant_N_per_m": 265, "ligand's_intrinsic_charge_e": -0.35}, {"ligand": "NEtMe", "count": 1, "distances_Å": {"Zr–N": 2.049}, "bond_order": 0.95, "relaxed_force_constant_N_per_m": 270, "ligand's_intrinsic_charge_e": -0.33}], "angles_degrees": {"N–Zr–N": [107, 109, 110, 115]}, "centre's_charge_e": {"intrinsic": 1.38, "Bader": 2.4}, "dipole_moment_D": 0.12, "highest_filled_level_eV": -5.66, "orbital_gap_eV": 5.41, "zero_point_energy_kJ_per_mol": 1151.9, "entropy_at_298_K_J_per_mol_K": 717, "strongest_harmonic_infrared_bands_[cm⁻¹,km/mol]": [[1256, 176], [2938, 201], [2950, 157], [2959, 583], [2996, 122]], "atoms_Å": "Zr 0.000 0.000 0.000; C -2.380 0.762 2.102; C -1.991 -0.688 2.322; N -0.981 -1.154 1.402; C -0.647 -2.534 1.654; H -3.169 1.055 2.795; H -1.531 1.432 2.255; H -2.756 0.924 1.087; H -2.890 -1.319 2.234; H -1.645 -0.812 3.362; H -1.522 -3.192 1.543; H 0.122 -2.886 0.964; H -0.261 -2.682 2.674; C 3.930 -1.613 0.021; C 3.021 -0.665 -0.751; N 1.624 -1.028 -0.728; C 1.327 -2.239 -1.454; H 3.915 -2.618 -0.402; H 4.963 -1.260 -0.003; H 3.615 -1.684 1.064; H 3.121 0.344 -0.340; H 3.375 -0.606 -1.794; H 1.737 -3.141 -0.980; H 0.244 -2.388 -1.530; H 1.716 -2.204 -2.484; C 1.752 0.782 2.604; C 1.340 2.068 1.915; N 0.622 1.849 0.683; C 0.241 3.101 0.078; H 0.883 0.173 2.867; H 2.406 0.181 1.966; H 2.299 0.996 3.523; H 0.727 2.667 2.611; H 2.238 2.677 1.719; H -0.399 3.699 0.745; H -0.317 2.939 -0.846; H 1.117 3.720 -0.165; C -0.566 0.055 -3.960; C -0.683 0.924 -2.715; N -1.288 0.281 -1.569; C -2.672 -0.064 -1.748; H -0.067 0.602 -4.763; H 0.013 -0.844 -3.744; H -1.546 -0.251 -4.329; H -1.237 1.844 -2.967; H 0.328 1.259 -2.438; H -3.076 -0.484 -0.825; H -3.278 0.817 -2.010; H -2.832 -0.811 -2.536"}}, {"species": "Zr(NHMe)(NEtMe)3", "name": "tris(ethylmethylamido)(methylamido)zirconium", "formula": "C10H28N4Zr", "spin": "singlet", "starts_relaxed": {"by the learned potential": 52, "by DFT, until clearly higher": 2}, "in_PBE0-D3(BJ)": {"bonds_to_the_centre": [{"ligand": "NHMe", "count": 1, "distances_Å": {"Zr–N": 2.068}, "bond_order": 0.93, "relaxed_force_constant_N_per_m": 259, "ligand's_intrinsic_charge_e": -0.38}, {"ligand": "NEtMe", "count": 2, "distances_Å": {"Zr–N": 2.048}, "bond_order": 0.96, "relaxed_force_constant_N_per_m": 276, "ligand's_intrinsic_charge_e": -0.32}, {"ligand": "NEtMe", "count": 1, "distances_Å": {"Zr–N": 2.065}, "bond_order": 0.93, "relaxed_force_constant_N_per_m": 269, "ligand's_intrinsic_charge_e": -0.35}], "angles_degrees": {"N–Zr–N": [105, 109, 112, 114]}, "centre's_charge_e": {"intrinsic": 1.36, "Bader": 2.4}, "dipole_moment_D": 0.55, "highest_filled_level_eV": -5.66, "orbital_gap_eV": 5.41, "zero_point_energy_kJ_per_mol": 1004.0, "entropy_at_298_K_J_per_mol_K": 665, "strongest_harmonic_infrared_bands_[cm⁻¹,km/mol]": [[904, 138], [2945, 272], [2957, 464], [2963, 124], [3009, 162]], "atoms_Å": "Zr 0.000 0.000 0.000; C 0.089 2.851 1.383; N -0.510 1.539 1.284; H 0.520 3.048 2.373; H 0.905 2.946 0.660; H -0.618 3.663 1.165; H -1.234 1.423 1.981; C 2.082 -0.441 -2.852; C 2.834 -0.013 -1.611; N 1.992 0.143 -0.454; C 2.768 0.469 0.723; H 1.326 0.294 -3.133; H 2.772 -0.562 -3.689; H 1.571 -1.393 -2.693; H 3.617 -0.757 -1.392; H 3.372 0.927 -1.816; H 3.311 1.419 0.611; H 2.125 0.573 1.606; H 3.511 -0.308 0.953; C 1.602 -3.138 0.705; C 0.174 -3.046 1.197; N -0.439 -1.781 0.896; C -1.814 -1.712 1.328; H 1.654 -2.993 -0.377; H 2.228 -2.376 1.171; H 2.025 -4.116 0.939; H -0.419 -3.860 0.749; H 0.151 -3.229 2.284; H -2.431 -2.501 0.872; H -2.276 -0.756 1.033; H -1.920 -1.791 2.419; C -0.849 2.431 -2.067; C -1.420 1.127 -2.586; N -1.085 -0.004 -1.758; C -1.589 -1.229 -2.331; H -1.085 3.253 -2.744; H -1.254 2.672 -1.083; H 0.241 2.376 -1.984; H -1.047 0.952 -3.609; H -2.514 1.222 -2.684; H -1.347 -2.085 -1.698; H -2.682 -1.204 -2.457; H -1.157 -1.417 -3.326"}}, {"species": "C2H4", "name": "ethylene", "formula": "C2H4", "smiles": "C=C", "spin": "singlet"}], "run_times": ["search over shapes, conformers and spins, with the learned potential OrbMol-v2, 3 runs (6 to 49 atoms): 14 to 840 s each on 4 vCPUs (AMD EPYC).", "PBE0-D3(BJ) relaxations and vibrations, in the DFT code (49 atoms): 423 s on 32 vCPUs (AMD EPYC).", "single points in four functionals, with PBE0's charges and bond orders, in the DFT code, 2 runs (49 atoms): 166 to 202 s each on 32 vCPUs (AMD EPYC).", "PBE0-D3(BJ) relaxations and vibrations, in the DFT code (43 atoms): 660 s on 16 vCPUs (AMD EPYC).", "single points in four functionals, with PBE0's charges and bond orders, in the DFT code (43 atoms): 248 s on 16 vCPUs (AMD EPYC).", "PBE0-D3(BJ) relaxations and vibrations, in the DFT code (6 atoms): 10 s on 4 vCPUs (AMD EPYC).", "single points in four functionals, with PBE0's charges and bond orders, in the DFT code (6 atoms): 17 s on 4 vCPUs (AMD EPYC).", "PBE0 single points without and with spin–orbit coupling, in the DFT code, 3 runs (43 to 49 atoms): 18 to 26 s each on 16 vCPUs (AMD EPYC).", "PBE0 single points without and with spin–orbit coupling, in the DFT code (6 atoms): 3 s on 4 vCPUs (AMD EPYC).", "search for the saddle point, with the learned potential OrbMol-v2 (49 atoms): 2,768 s on 4 vCPUs (AMD EPYC).", "PBE0-D3(BJ) saddle search and vibrations, in the DFT code (49 atoms): 272 s on 32 vCPUs (AMD EPYC)."]}